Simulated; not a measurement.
{"material": "amorphous Co₆₂Fe₁₉B₁₄Si₅", "nominal_atomic_percent": {"B": 14.0, "Co": 62.0, "Fe": 19.0, "Si": 5.0}, "how_its_cells_were_made": "The learned potential PET-OMat-S 1.0 cooled 4 melts of about 100 atoms (starting temperature 2600 to 2700 K) at 70 to 73 K/ps, with its pressure corrected to DFT's, to 45% of their starting temperature, and then to 300 K in a few ps. VASP, in r²SCAN at one k-point, with collinear spin from a ferromagnetic start, then relaxed each glass's atoms and volume at 0 K. So fast a quench leaves more disorder than a real glass has, and the composition may really crystallise or unmix.", "cell": "Number 3 of 4. One cell's values scatter about the glass's.", "atoms_in_the_cell": {"B": 14, "Co": 62, "Fe": 19, "Si": 5}, "structure": {"method": "A learned potential's quench, relaxed in r²SCAN by VASP.", "cubic_cell_side_angstrom": 10.12, "positions_angstrom": {"B": [[5.31, 9.52, 3.64], [8.25, 5.64, 8.65], [7.28, 0.83, 7.91], [5.89, 9.53, 9.9], [7.73, 3.14, 1.77], [5.46, 4.4, 9.73], [2.52, 4.74, 0.01], [3.25, 5.69, 6.95], [8.58, 7.4, 8.66], [3.18, 9.49, 0.78], [6.79, 7.2, 1.97], [0.22, 7.86, 8.38], [5.16, 8.92, 7.09], [3.45, 5.63, 2.89]], "Co": [[9.81, 4.24, 9.11], [5.03, 4.42, 3.32], [5.6, 7.08, 0.4], [6.71, 8.35, 8.51], [0.62, 1.98, 8.42], [1.49, 2.98, 0.23], [7.12, 8.74, 3.17], [2.14, 7.08, 3.5], [4.71, 1.31, 3.01], [2.04, 7.17, 7.6], [8.93, 8.58, 7.07], [3.15, 9.38, 7.25], [1.88, 5.1, 1.79], [6.7, 6.25, 4.09], [0.86, 9.73, 7.71], [7.43, 8.79, 0.74], [7.06, 1.05, 9.97], [8.53, 4.21, 3.54], [2.78, 3.62, 6.24], [5.35, 0.41, 8.16], [8.91, 5.64, 5.37], [6.49, 4.45, 5.4], [8.89, 0.02, 9.0], [6.79, 5.11, 1.86], [9.23, 2.15, 0.63], [6.9, 0.84, 2.07], [4.59, 2.82, 5.03], [9.1, 0.97, 6.66], [4.83, 7.01, 7.24], [9.07, 10.08, 4.57], [1.41, 8.98, 1.75], [3.74, 5.96, 9.06], [6.29, 5.86, 8.73], [4.35, 5.17, 1.11], [0.41, 5.41, 3.7], [1.56, 5.61, 5.73], [6.4, 2.08, 6.46], [0.75, 0.48, 0.17], [2.78, 0.83, 9.08], [4.2, 5.63, 5.11], [4.23, 8.62, 9.29], [1.15, 6.24, 9.71], [8.83, 1.9, 3.04], [0.89, 2.96, 2.59], [9.72, 8.26, 0.16], [2.48, 4.2, 4.01], [6.6, 2.82, 3.56], [1.98, 1.5, 6.62], [2.53, 1.09, 1.59], [7.76, 4.29, 7.29], [0.52, 7.74, 5.7], [9.11, 9.95, 1.79], [3.78, 3.29, 9.53], [0.41, 2.21, 4.84], [7.28, 6.71, 6.77], [7.56, 4.1, 9.96], [2.64, 1.78, 4.1], [6.03, 2.72, 8.74], [5.73, 3.02, 1.21], [0.0, 8.34, 3.5], [6.98, 9.64, 6.45], [1.91, 4.57, 8.14]], "Fe": [[9.9, 6.03, 7.49], [0.11, 3.66, 6.66], [8.25, 6.45, 0.43], [1.9, 8.54, 9.49], [9.55, 4.49, 1.4], [4.46, 0.27, 5.5], [5.58, 8.12, 5.17], [4.86, 7.16, 2.98], [5.08, 9.16, 1.62], [4.62, 1.1, 0.4], [3.17, 7.77, 5.49], [3.16, 7.3, 1.17], [3.39, 3.17, 1.99], [4.95, 4.43, 7.32], [6.81, 0.7, 4.49], [3.19, 9.4, 3.3], [8.46, 2.43, 8.41], [8.61, 6.66, 2.83], [1.59, 9.81, 5.24]], "Si": [[0.51, 6.84, 1.68], [4.07, 2.09, 7.47], [8.2, 7.91, 4.99], [8.29, 2.77, 5.34], [0.79, 0.64, 3.08]]}}, "density": {"method": "The volume that VASP's r²SCAN gave after the learned potential's quench.", "known_error": "Against 31 measured amorphous metals it was 3% high on average, and its root-mean-square error in a change was 9%.", "g_per_cm3": 8.02}}